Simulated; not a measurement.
{"formula": "C18H10Cr2O6", "space_group": "P2_1/c", "property": "orbital make-up of the electronic states", "method": {"name": "r²SCAN+rVV10, with Löwdin's projections of the states", "program": "our DFT code", "known_error": "In our tests on 61 crystals, our DFT code and VASP agreed within 0.05 eV on a centre and 1 point on a share nine times in ten, but another choice of orbitals often changes a share by 10 to 60% of itself, and typically moves a centre by 0.1 eV, or by 0.3 for an early metal's d and 0.7 for a metal's p."}, "notes": ["Our DFT code projects the states on free atoms' orbitals, made orthogonal by Löwdin's method, and our own script averages over energy, so counts and shares are approximate.", "A shell's centre is the mean energy of the middle 80% of its filled states, over all its element's atoms, and its marks are the means around their 10% and 90% points. Its count includes its share of the bonds, so a formally empty shell has one too.", "Energies are from the valence-band top, and states are counted down to −12 eV. A shell may have gaps between its marks, so its centre is a mean and needn't be a level. Weight in a distant band can pull a mark far out, and the centre too.", "The shares of the highest filled and the lowest empty state are means over any states that are degenerate with them. Those within 0.3 eV can differ, since a flatter band nearby can outweigh that state.", "The rest of the states lies in shells that aren't named, such as most elements' outer s, or in no orbital, as between the atoms. Most metals' empty p shells aren't projected on, so their neighbours' counts and shares take in part of that weight.", "The remaining notes are on the crystal's structure and ground state.", "In a crystal of molecules, the gap in r²SCAN+rVV10 was typically 35 to 45% narrower than by G₀W₀ in our tests."], "caution": "Some of these results are doubtful; see the notes after them.", "values": {"filled_shells": {"Cr 3d": {"electrons_per_atom": 5.2, "centre_eV": -1.4, "lower_mark_eV": -5.9, "upper_mark_eV": -0.1}, "H 1s": {"electrons_per_atom": 0.7, "centre_eV": -6.73, "lower_mark_eV": -10.5, "upper_mark_eV": -4.0}, "C 2p": {"electrons_per_atom": 2.6, "centre_eV": -5.64, "lower_mark_eV": -9.3, "upper_mark_eV": -2.4}, "O 2p": {"electrons_per_atom": 4.5, "centre_eV": -6.05, "lower_mark_eV": -8.8, "upper_mark_eV": -2.9}}, "shares_within_0.3_eV_of_the_valence_band_top_percent": {"Cr 3d": 59, "C 2p": 21, "O 2p": 18, "the rest": 2}, "shares_within_0.3_eV_of_the_conduction_band_bottom_percent": {"C 2p": 80, "Cr 3d": 11, "O 2p": 4, "the rest": 5}, "shares_of_the_highest_filled_state_percent": {"Cr 3d": 58, "C 2p": 22, "O 2p": 18, "the rest": 2}, "shares_of_the_lowest_empty_state_percent": {"C 2p": 80, "Cr 3d": 11, "O 2p": 4, "the rest": 5}}, "structure": {"cell": {"a": 10.668, "b": 10.46, "c": 7.113, "beta": 106.2}, "sites": [["Cr", "4e", 0.2405, 0.0166, 0.4203], ["H", "4e", 0.0318, 0.6822, 0.8191], ["H", "4e", 0.1458, 0.1189, 0.7514], ["H", "4e", 0.2525, 0.7304, 0.4273], ["H", "4e", 0.3678, 0.0333, 0.8493], ["H", "4e", 0.4248, 0.6639, 0.1937], ["C", "4e", 0.067, 0.5264, 0.0318], ["C", "4e", 0.1016, 0.637, 0.9402], ["C", "4e", 0.1363, 0.0858, 0.1963], ["C", "4e", 0.1654, 0.0326, 0.6816], ["C", "4e", 0.2283, 0.6867, 0.0007], ["C", "4e", 0.2939, 0.5168, 0.2395], ["C", "4e", 0.3262, 0.6268, 0.1511], ["C", "4e", 0.3265, 0.1688, 0.4726], ["C", "4e", 0.3495, 0.5334, 0.778], ["O", "4e", 0.0725, 0.1315, 0.0525], ["O", "4e", 0.3818, 0.235, 0.0094], ["O", "4e", 0.4166, 0.5683, 0.6854]], "relaxed_in": "r²SCAN+rVV10", "starting_structure": "a measured one from the Crystallography Open Database"}, "ground_state": {"method": "r²SCAN+rVV10", "program": "our DFT code", "energy_above_hull_meV_per_atom": 374, "magnetic_order": "none"}, "notes_on_the_results": {"notes": ["What a shell has below the lowest energy that is counted, as in the 2s bands of N, O and F, is left out, so its count can be short. That limit may run through a band here, so the marks and centres of H 1s may depend on it."]}, "run_times": {"this_property": ["Our DFT code, r²SCAN+rVV10 single point with density of states (72 atoms, 36 k-points, 288-point k-mesh for the density of states): 5.4 min on 16 vCPUs (Intel Xeon)."]}}